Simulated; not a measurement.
{"formula": "LaTi2Zn9", "space_group": "R-3m", "property": "relaxed structure and formation energy", "method": {"name": "r²SCAN", "program": "dft", "known_error": "On alloys and other crystals with few anions or none in our tests, it missed measured formation enthalpies by 0.05 eV per atom and volumes by 1.5% on average. Its competing phases and elements may have used any of our builds. Put on one zero, their energies agreed within 0.13 meV per atom in nine of ten, but about one magnetic run in fifty ended in another state."}, "notes": ["A learned potential took the relaxation's first steps, and DFT finished it. No distortion of lower symmetry was looked for, except any that an order of spins or orbitals brings, so the crystal may be unstable against one.", "The hull is built from a list of measured and predicted phases of these elements, in the same method. Most of those were relaxed by a learned potential and then loosely by DFT, which in a few left the potential's cell as it was.", "In our tests the cohesive energies of 22 transition metals missed by 0.4 eV per atom on average, and a compound carries its elements' errors in proportion.", "The states at the Fermi level are averaged over about 0.1 eV.", "A label such as Zn1 counts that element's sites, in the structure's order.", "Our list of phases has no other structure of this formula, so none was compared.", "r²SCAN can give a metal moments that are too large, or that the real one lacks, and can choose the wrong order."], "caution": "Some of these results are doubtful; see the notes after them.", "values": {"formation_energy_eV_per_atom": -0.289, "energy_above_hull_meV_per_atom": 31, "cohesive_energy_eV_per_atom": 2.5, "band_gap_eV": 0.0, "states_at_fermi_level_per_eV_per_atom": 0.36, "unenhanced_sommerfeld_coefficient_mJ_per_K2_per_mol_of_atoms": 0.85, "density_g_per_cm3": 7.02, "volume_Å3_per_atom": 16.22, "magnetic_order": "antiferromagnetic", "kind_of_order_is_decided_in_this_method": false, "net_moment_μB_per_formula_unit": 0.0, "dimensions_of_bonding": 3, "is_polar": false, "nearest_neighbours_Å": {"Zn–Zn": 2.51, "Ti–Zn": 2.85, "La–Zn": 3.0}, "neighbours": {"La": "18 Zn (6 at 3.00 and 12 at 3.39 Å) and 2 Ti at 3.71 Å", "Ti": "12 Zn (3 at 2.85, 6 at 3.01 and 3 at 3.03 Å), 3 Ti at 3.14 Å and 1 La at 3.71 Å", "Zn1": "6 Zn at 2.51 Å and 6 Ti at 3.03 Å [icosahedron]", "Zn2": "9 Zn (3 at 2.63, 3 at 2.67 and 3 at 3.00 Å) and 3 La at 3.00 Å", "Zn3": "7 Zn at 2.51 to 2.67 Å, 3 Ti (1 at 2.85 and 2 at 3.01 Å) and 2 La at 3.39 Å [icosahedron]"}, "lowest_mixture_of_other_formulas": [{"formula": "TiZn2", "space_group": "P6_3/mmc", "share_of_atoms": 0.5, "formation_energy_eV_per_atom": -0.29, "structure_is_from": "the Materials Project"}, {"formula": "LaZn4", "space_group": "Cmcm", "share_of_atoms": 0.292, "formation_energy_eV_per_atom": -0.372, "structure_is_from": "the Materials Project"}, {"formula": "La3Zn22", "space_group": "I4_1/amd", "share_of_atoms": 0.208, "formation_energy_eV_per_atom": -0.314, "structure_is_from": "the Materials Project"}], "energy_above_that_mixture_meV_per_atom": 31}, "structure": {"cell": {"a": 5.19, "c": 25.029}, "sites": [["La", "3a", 0, 0, 0], ["Ti", "6c", 0, 0, 0.1482], ["Zn", "3b", 0, 0, 0.5], ["Zn", "6c", 0, 0, 0.3352], ["Zn", "18h", 0.1629, 0.8371, 0.2459]], "relaxed_in": "r²SCAN", "before_relaxation": {"source": "a guess, made by putting other elements into a known structure and scaling its cell", "space_group": "R-3m", "cell": {"a": 5.258, "c": 25.013}, "sites": [["La", "3a", 0, 0, 0], ["Ti", "6c", 0, 0, 0.1451], ["Zn", "3b", 0, 0, 0.5], ["Zn", "6c", 0, 0, 0.3357], ["Zn", "18h", 0.1625, 0.8375, 0.247]]}}, "notes_on_the_results": {"notes": ["The formation energy is relative to double hcp La, ω-Ti (lower in r²SCAN than its usual form) and hcp Zn.", "The magnetic order is undecided, since the lowest states are too close to rank with confidence."]}, "run_times": {"relaxation_and_ground_state": ["The learned potential PET-MAD, first guess at the structure, which DFT may not use (12 atoms): 11 s on 4 vCPUs (Intel Xeon).", "r²SCAN single point, 6 runs (12 atoms): from 10 s (49 k-points, spin-polarised) to 30 s (196 k-points, spin-polarised, light settings) on 4 vCPUs, summing to 1.7 min.", "r²SCAN single point, 10 runs (spin-polarised): from 10 s (24 atoms, 98 k-points, light settings) to 40 s (48 atoms, 64 k-points, light settings) on 16 vCPUs, summing to 3.3 min.", "r²SCAN relaxation, 3 runs (spin-polarised): from 13 s (12 atoms, 196 k-points, 4 steps) to 26 s (24 atoms, 256 k-points, 4 steps) on 16 vCPUs, summing to 59 s.", "r²SCAN single point with band energies (24 atoms, 256 k-points, bands at 88 k-points, spin-polarised): 49 s on 16 vCPUs (AMD EPYC).", "Together these used 89 vCPU-minutes."]}}